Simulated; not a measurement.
{"formula": "BaMoO4", "space_group": "I4_1/a", "property": "point defect", "of": {"defect": "Ta on Mo's site"}, "method": {"name": "HSE06 supercell at one k-point, with the atoms held where r²SCAN left them after a search in PBEsol, and corrected for its size", "program": "VASP 6.6.1, with our DFT code for the band gap and the permittivities, and pydefect 0.10.1 for the correction", "known_error": "Only two deep acceptors' levels were checked, which were 0.06 and 0.13 eV deeper than measured; it binds localised holes less deeply than our study in r²SCAN, by up to 2 eV in the widest gaps."}, "notes": ["Charges from +3 to −1 were calculated, in a supercell of 60 atoms whose images lie 10.9 Å apart. There, at one mean-value k-point, away from Γ, VASP relaxed 18 defect structures with PBEsol, and then, with r²SCAN, the best at each charge that the defect held. A relaxation stops, often at its first step in the second functional, once it is predicted to gain under 4 meV more in the first or 8 meV in the second, and that gain is counted. One that runs out of steps may have up to 50 meV left. The size correction (after Kumagai and Oba) uses a static permittivity of 8.0 to 10.2 by axis.", "Where Ta has a partly filled d or f shell, its levels are less sure, since its structures and spins are r²SCAN's, and a hybrid too can misplace such a shell.", "This Ta has no valence electron left to give once the defect's charge is −1, so at +1 the further holes are on the host's atoms, some of which may have formed a new bond. Only the nearest neighbours are listed, so longer bonds may be left out.", "In such a compound of Mo, HSE06's gap may be too wide as well as too narrow, and the levels' depths err with it.", "The remaining notes are on the crystal's structure and ground state.", "In a wide-gap oxide of Ti, V, Nb, Ta, Mo or W, the gap in r²SCAN is typically 0 to 15% below the measured edge of absorption, by our tests."], "caution": "Some of these results are doubtful; see the notes after them.", "values": {"host_band_gap_eV": 5.58, "stable_charges": [1, -1], "further_charges_may_be_stable": true, "transition_levels": [{"charges": "+1/-1", "above_valence_band_eV": 1.61, "below_conduction_band_eV": 3.97}]}, "structure": {"origin_choice": 2, "cell": {"a": 5.616, "c": 12.758}, "sites": [["Ba", "4a", 0, 0.25, 0.125], ["Mo", "4b", 0, 0.25, 0.625], ["O", "16f", 0.1208, 0.0177, 0.7025]], "relaxed_in": "r²SCAN", "starting_structure": "a measured one from the Crystallography Open Database"}, "ground_state": {"method": "r²SCAN", "program": "our DFT code", "energy_above_hull_meV_per_atom": 0, "magnetic_order": "none"}, "notes_on_the_results": {"notes": ["VASP then ran HSE06 on five of the defect's structures and on the perfect cell, with the atoms held. Those are the states that were stable in r²SCAN or might become so, and the hybrid hasn't tested any other charge. The valence-band top is the perfect cell's highest level, moved by r²SCAN's step from its k-point to the true top, and the gap of 5.6 eV is HSE06's by our DFT code.", "A charge of +2 isn't counted, since in r²SCAN the last carrier at +2 lies on the host, and is repelled by the defect.", "As the Fermi level rises through the gap, the defect's charge seems to go from +2 to +1, then −1. (+2/+1) isn't settled, and came out 0.58 eV above the valence-band top and 5.00 eV below the conduction-band bottom. (+1/−1) lies 1.61 eV above the valence-band top and 3.97 eV below the conduction-band bottom. It takes more than one electron at once (negative U), and there the charge 0 lies 0.34 eV higher.", "Counting from the valence-band top, the study from r²SCAN's energies, in the same gap, has (+2/+1) at 0.70 eV; (+1/0) unsettled at 1.20 eV; (0/−1) at 1.80 eV. That study's energy at a charge of 0 isn't plain r²SCAN's, whose self-interaction tends to spread a carrier. The trapped hole's energy is taken from its orbital, as calculated in the same structure without that carrier. Not all of that study's levels are settled.", "At a charge of −1, it has 4 O at 1.86 Å, where Mo had 4 O at 1.77 Å. At a charge of +1, it has 5 O at 1.80 to 2.03 Å, where Mo had 4 O at 1.77 Å, and lies 0.8 Å off the site, and one O atom has moved 1.5 Å off its site. At a charge of +2, with one unpaired electron and 84% of the atoms' spin on two O, it has 5 O at 1.78 to 2.09 Å, where Mo had 4 O at 1.77 Å, and lies 0.9 Å off the site, and one O atom has moved 1.5 Å off its site.", "At a charge of +2, HSE06 leaves a force of 2.1 eV/Å, net of any in the perfect cell, on an atom, so that state might gain up to some tenths of an eV by relaxing. With self-interaction taken out, the study in r²SCAN traps a hole 1.80 eV from the valence-band top, at a charge of 0. Methods can differ by half an eV or more on such a carrier, even on one structure.", "The remaining notes are on the crystal's structure and ground state.", "Learned potentials relaxed some other structures of this formula and put them higher, and DFT didn't calculate them, so one may still be lower."]}, "run_times": {"this_property": ["Our DFT code, r²SCAN single point (12 atoms, 4×4×4 k-mesh): 4 s on 4 vCPUs (AMD EPYC).", "Our DFT code, HSE06 single point with band energies (12 atoms, 32 k-points, bands at 1 k-point): 16 s on 16 vCPUs (AMD EPYC).", "Our DFT code, r²SCAN single point with band energies (12 atoms, 5×5×5 k-mesh, bands at 4 k-points): 7 s on 4 vCPUs (Intel Xeon).", "Our DFT code, r²SCAN DFPT Γ-point phonons, permittivity and Born charges with their ground state (12 atoms, 4×4×4 k-mesh, 4×4×4 k-mesh for the density and further k-points of its own for the field's response): 12 s on 16 vCPUs (AMD EPYC).", "pydefect, finite-size charge corrections, 27 runs: 2 to 3 s each on 4 vCPUs, summing to 62 s.", "Its runs, timed or not, include those on the perfect crystal, and the semilocal search for the defect's structures."]}}